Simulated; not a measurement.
{"property": "capture of carriers at a defect's level", "host": "Hf₀.₅Zr₀.₅O₂ in hafnia's polar orthorhombic form, with Hf and Zr in alternate (001) planes", "formula": "HfZrO4", "space_group": "Pc", "defect": "La on a site of Zr next to W on a site of Hf", "symbol": "La_Zr–W_Hf", "level": "(-2/-3)", "series": ["Capture at the levels of La_Zr–W_Hf in Hf₀.₅Zr₀.₅O₂ in hafnia's polar orthorhombic form, with Hf and Zr in alternate (001) planes", "Capture at the (-2/-3) level of La_Zr in Hf₀.₅Zr₀.₅O₂ in hafnia's polar orthorhombic form, with Hf and Zr in alternate (001) planes, alone and with a neighbouring defect", "Capture at the (-2/-3) level of W_Hf in Hf₀.₅Zr₀.₅O₂ in hafnia's polar orthorhombic form, with Hf and Zr in alternate (001) planes, alone and with a neighbouring defect"], "method": "Every value is calculated by DFT, and not measured, in our plane-wave PAW DFT code. Each is under its method's name: the screened hybrid HSE06; DD-r²SCAN, which is r²SCAN with a share of 1/ε∞ = 0.205 of unscreened exact exchange; the middle-range hybrid HISS; or plain r²SCAN, whose gap is too narrow. The cell has 144 sites, on r²SCAN's lattice, with one mean-value k-point and smooth cutoffs centred on 510 eV (HSE06 and HISS) and 540 eV (DD-r²SCAN and r²SCAN). Each charge's start came from a search of many sites, shapes and spins in r²SCAN and HSE06, on an earlier build. HSE06 relaxed those starts. To find two states that a downhill path joins, one charge's structure is then given the other charge and relaxed. Each method relaxed both states at those spins, and followed each along the line through the minima, with closed shells kept unpolarised. Lower electronic states were searched for at both minima's structures, and not at the other points. The points take a looser SCF tolerance than the default, which moved a test's energy by under 0.2 meV. Where the carrier leaves its orbital on the defect, the difference of the two curves is extended as a straight line. Levels have Kumagai and Oba's correction (Phys. Rev. B 89, 195205), and count from that method's own band edges. The ions beyond the cell are added, as a second vibration that a point charge displaces, to the relaxation energies, Huang–Rhys factors, light, barriers and cross-sections. Cross-sections follow Alkauskas, Yan and Van de Walle (Phys. Rev. B 90, 075202), on each method's anharmonic curves. All take HSE06's electron–phonon coupling with the bands within 26 meV of the edge, uncorrected for the cell's charge, and a point charge's Sommerfeld factor at HSE06's harmonic mean mass. That analysis is by our own code. There is no spin–orbit coupling, dispersion term, vibrational entropy or narrowing of the gap by vibrations.", "lab_check": {"result": "This kind missed most of the marks that were set before it was compared with measurements. Only its levels passed. The figures are HSE06's, mostly for Si, Ge and GaN, and no gate oxide or silicon nitride was checked.", "levels": "Passed in HSE06 and DD-r²SCAN, and missed in the other two. 55 of 57 were found, and missed by 0.13 eV on average (10% of the gap), and by up to 0.67. DD-r²SCAN's missed by 0.13, HISS's by 0.18 and r²SCAN's by 0.28. Differences within a host missed by 0.14 eV, which is 90% of their mean size, though those over 0.2 eV had the right sign in 93% of pairs. The only three in oxides (Ga₂O₃ and ZnO) were all about 0.4 eV too shallow (34 to 71% of their depth). HSE06's gaps of GaN and AlN are 8% too narrow, and the other hybrids' 5 to 16% too wide. Oxides' gaps may be further off.", "relaxation_energies": "Missed. 20 were too large by 0.17 eV on average (53% of the measured mean), as an offset and not a factor, and the other hybrids' were larger still. In GaN about 0.07 eV of that comes from how the measured ones are defined. Changes within a host were good to 28%, and those over 0.1 eV had the right sign in 96% of pairs. Ten phonon energies were 37% too low, largely as they leave out the ions beyond the cell.", "light": "Missed. All 16 energies were too low, by 0.45 eV on average (17%; DD-r²SCAN's missed by 12% and HISS's by 11%) and by up to 1.3 in ZnO, though changes over 0.2 eV within a host all had the right sign. Ten widths in GaN were within 11% on average, but their order was unreliable.", "cross_sections": "Missed badly. 30 of 44 got a value. The 16 that release under three times their relaxation energy were off by a median factor of 10, and by up to 10⁵. The other 14 were off by a median factor of about 6,000, and by up to 10¹⁰ or more, nearly all too low, as were all 7 at attractive centres.", "barriers": "Missed. The cross-sections' own had a value for only 11, which missed by 0.02 eV on average, or as much as their size. Of the 16 classical barriers on the curves, 8 were under 0.1 eV, and the rest were 0.12 to 2.3 eV. So a high barrier or a small cross-section here doesn't show that the real capture is slow."}, "known_error": "A random sample, of 69 levels of 25 defects, was repeated in HSE06 in a cell about twice as large, at one k-point. In gaps over 2 eV the levels moved by 0.3% of the gap on average, the relaxation energies by 1.5% of their mean and the barriers by 5% of theirs. In narrower gaps those were 1.3%, 7% and 27%, the last mostly in a few cases. Cross-sections typically moved under twofold, but at worst by over 10⁵ (in Ge). By the later, fuller set of those repeats, about one in nine distances between the minima, and one in seven Huang–Rhys factors, moved by 10% or more. Searching 26 crossings in all coordinates changed their barriers by about 20% of their mean, and lowered 5 by over 0.1 eV. In a small cell, VASP's HSE06 repeated 172 sums of the two relaxation energies to 0.3% of their mean in the wider gaps, and to 0.5% in the narrower. In one more it ended in another electronic state, and was 55% higher. A barrier that rests on an extended curve is rough. Searching 61 defects again, with three times the random moves, found a lower state at 7 of their 183 stable charges (4%).", "definitions": "Q is the mass-weighted distance along the straight line from the higher charge's minimum (x = 0) to the lower's (x = 1). A charge's relaxation energy is its energy at the other's structure above its own minimum. Its phonon energy is from the cell's curvature along Q about that minimum, and its Huang–Rhys factor counts the phonons in its relaxation. A barrier on the curves is the least classical energy at which the two states meet, with the carrier at its band's edge. Tunnelling or a crossing off the line can make a real activation energy far lower, and a repulsive centre's field adds to it. Marcus's is (released − λ)²/4λ, for the mean relaxation energy λ, where the two are within twofold. A capture is inverted if it releases more than the final charge's relaxation energy. Light's energies are vertical ones, between the level and that band's edge. They're given where they lie in the gap and both charges keep the carrier on the defect, and don't show that it glows. A width is at half height, for a Gaussian. It takes one vibration along the line for all those in the cell, and so is narrower than they would give wherever soft and stiff ones both take part. A cross-section is for direct capture by many phonons alone, into one final structure, and is the coefficient over √(3kT/m), with the density-of-states mass. It leaves out capture through excited or hydrogen-like states, other vibrations, Auger capture and light, so a real one can be far larger. The carrier is taken to be in its band, though many oxides trap holes by themselves. A host's atom between the sites, with an empty site beside it, has sometimes just swung aside by about 1 Å, with its bonds whole. A small v is a vacancy.", "notes_with_values_in_HSE06_unless_they_name_another_method": ["In this host HSE06 traps a hole with no defect, about 0.35 eV from its band's edge. So a defect binds one only by as much as its level is deeper than that."], "band_gap_eV": {"HSE06": 5.62, "DD-r²SCAN": 6.33, "HISS": 6.49, "r²SCAN": 4.47}, "level_above_valence_band_eV": {"HSE06": 4.97, "DD-r²SCAN": 5.43, "HISS": 5.83, "r²SCAN": 4.07}, "distance_between_the_minima_u½Å": {"HSE06": 3.9, "DD-r²SCAN": 3.84, "HISS": 3.7, "r²SCAN": 4.11}, "longest_move_of_an_atom_Å": {"HSE06": 0.2, "DD-r²SCAN": 0.2, "HISS": 0.2, "r²SCAN": 0.22}, "part_of_each_relaxation_energy_from_ions_beyond_the_cell_eV": 0.29, "states": [{"charge": -2, "net_spin_μB": 3, "structure_in_HSE06": "One La lies on a 7-fold site of Zr, with 8 O at 2.21 to 2.83 Å. One W lies 0.36 Å from a 7-fold site of Hf, with 6 O at 2.05 to 2.21 Å. Those two atoms are 3.65 Å apart.", "relaxation_energy_eV": {"HSE06": 1.22, "DD-r²SCAN": 1.25, "HISS": 1.27, "r²SCAN": 1.17}, "phonon_energy_meV": {"HSE06": 23, "DD-r²SCAN": 23, "HISS": 24, "r²SCAN": 21}, "Huang_Rhys_factor": {"HSE06": 45.0, "DD-r²SCAN": 45.0, "HISS": 44.0, "r²SCAN": 45.0}}, {"charge": -3, "net_spin_μB": 2, "structure_in_HSE06": "One La lies on a 7-fold site of Zr, with 8 O at 2.22 to 2.65 Å. One W lies 0.55 Å from a 7-fold site of Hf, with 6 O at 2.07 to 2.29 Å and 1 Zr at 2.85 Å. Those two atoms are 3.66 Å apart.", "relaxation_is_a_rough_one_from_an_extended_curve_in": "HSE06, DD-r²SCAN, HISS and r²SCAN", "relaxation_energy_eV": {"HSE06": 1.08, "DD-r²SCAN": 1.12, "HISS": 1.15, "r²SCAN": 0.97}, "phonon_energy_meV": {"HSE06": 24, "DD-r²SCAN": 25, "HISS": 27, "r²SCAN": 22}, "Huang_Rhys_factor": {"HSE06": 36.0, "DD-r²SCAN": 37.0, "HISS": 36.0, "r²SCAN": 34.0}}], "electron_capture": {"reaction": "La_Zr–W_Hf(-2) + e⁻ → La_Zr–W_Hf(-3)", "centre": "repulsive", "energy_released_eV": {"HSE06": 0.65, "DD-r²SCAN": 0.9, "HISS": 0.66, "r²SCAN": 0.4}, "barrier_rests_on_an_extended_curve_in": "HSE06, DD-r²SCAN and HISS", "barrier_on_the_curves_eV": {"HSE06": 0.05, "DD-r²SCAN": 0.01, "HISS": 0.06}, "Marcus's_barrier_eV": {"HSE06": 0.06, "DD-r²SCAN": 0.02, "HISS": 0.06, "r²SCAN": 0.11}, "absorbed_light_that_frees_the_carrier_eV": {"HSE06": 1.86, "DD-r²SCAN": 2.15, "HISS": 1.93, "r²SCAN": 1.57}, "direct_multiphonon_cross_section_at_300_K_cm²": {"HSE06": 1.2e-18, "DD-r²SCAN": 4.9e-18, "HISS": 7.3e-19, "r²SCAN": 2e-19}, "its_range_among_the_hybrids_in_decades": 0.8, "in_HSE06": {"coupling_eV_per_u½Å": 0.022, "coupling_taken_at": "La_Zr–W_Hf(-3)", "Sommerfeld_factor_at_300_K": 0.0004, "coefficient_at_300_K_cm³_per_s": 1e-11, "cross_section_cm²": {"150 K": 6.7e-20, "450 K": 4.5e-18}, "its_activation_energy_near_300_K_eV": 0.09}}, "hole_capture": {"reaction": "La_Zr–W_Hf(-3) + h⁺ → La_Zr–W_Hf(-2)", "centre": "attractive", "energy_released_eV": {"HSE06": 4.97, "DD-r²SCAN": 5.43, "HISS": 5.83, "r²SCAN": 4.07}, "barrier_on_the_curves_eV": {"HSE06": "over 2.5", "DD-r²SCAN": "over 2.5", "HISS": "over 2.5", "r²SCAN": "over 2.5"}, "Marcus's_barrier_eV": {"HSE06": "over 2.5", "DD-r²SCAN": "over 2.5", "HISS": "over 2.5", "r²SCAN": 2.1}, "emitted_light_eV": {"HSE06": 3.76, "DD-r²SCAN": 4.18, "HISS": 4.56, "r²SCAN": 2.9}, "its_width_at_0_K_eV": {"HSE06": 0.5, "DD-r²SCAN": 0.51, "HISS": 0.52, "r²SCAN": 0.48}, "doubts_on_the_cross_section": "In HSE06 the capture releases over three times its relaxation energy, where one vibration gives far too little, and other routes usually take over. The coupling along the line is very weak, as it is where symmetry forbids it, so other vibrations, or a band just past the edge, may carry the capture. An attractive centre often captures much faster through its hydrogen-like states.", "direct_multiphonon_cross_section_at_300_K_cm²": {"HSE06": "under 1e-24", "DD-r²SCAN": "under 1e-24", "HISS": "under 1e-24", "r²SCAN": "under 1e-24"}, "in_HSE06": {"coupling_eV_per_u½Å": 0.0037, "coupling_taken_at": "La_Zr–W_Hf(-3)", "Sommerfeld_factor_at_300_K": 27.0}}, "agreement_between_methods": {"the_level_lies": {"in the gap's upper half": "HSE06, DD-r²SCAN, HISS and r²SCAN"}, "the_lower_barrier_on_the_curves_is": {"the electron's": "HSE06, DD-r²SCAN, HISS and r²SCAN"}, "the_electron's_capture_is": {"not inverted": "HSE06, DD-r²SCAN, HISS and r²SCAN"}, "the_hole's_capture_is": {"inverted": "HSE06, DD-r²SCAN, HISS and r²SCAN"}, "range_of_λ_among_the_hybrids_as_percent_of_its_mean": 5}, "atoms_in_HSE06": {"orbital_that_takes_the_carrier": "By Löwdin's projections at x = 0.5 and one k-point, which can make like atoms differ, it has 41% on W1 (mostly d) and 30% on Zr1 (mostly d), and 5% on the half of the atoms that is furthest from the defect.", "bonds_and_near_distances_that_change_most_Å_from_-2_to_-3": ["Zr1–W1 3.118 → 2.846", "O13–W1 2.847 → 3.058", "O2–Hf1 3.191 → 3.002", "O3–La1 2.831 → 2.647", "O5–W1 2.157 → 2.285", "Zr1–O14 2.099 → 2.194"], "columns": "atom | place at x = 0, in Å from the defect's middle | move to x = 1, in Å | moments at x = 0 and 1, in μB | Bader charges likewise", "nearest_atoms": ["La1 | -0.24 1.23 -1.32 | 0.01 -0.02 0.02 | 0.03 0.02 | 2.18 2.18", "W1 | 0.24 -1.23 1.32 | 0.18 0.05 0.07 | 2.17 1.54 | 2.06 1.71", "O1 | -0.93 0.35 0.76 | 0.09 0.05 0.11 | 0.08 0.06 | -1.35 -1.36", "O2 | 0.45 -0.35 3.17 | -0.12 -0.06 0.14 | 0.08 0.06 | -1.33 -1.33", "O3 | 1.68 -0.16 0.22 | -0.05 0.06 -0.17 | 0.08 0.05 | -1.37 -1.37", "O4 | 1.26 -2.74 2.42 | -0.06 -0.11 0.00 | 0.07 0.04 | -1.37 -1.36", "O5 | -1.36 -2.27 2.33 | 0.00 0.01 -0.01 | 0.04 0.02 | -1.36 -1.36", "O6 | 1.04 -2.65 -0.17 | 0.00 0.04 0.00 | 0.05 0.05 | -1.38 -1.39", "O7 | 0.65 -0.50 -2.38 | 0.00 0.02 -0.06 | 0.00 0.00 | -1.36 -1.36", "O8 | 1.16 2.55 -0.05 | -0.01 0.00 0.02 | 0.00 0.00 | -1.38 -1.38", "O9 | -2.23 0.29 -2.26 | 0.00 0.01 0.00 | 0.00 0.00 | -1.36 -1.37", "O10 | -1.66 2.81 -0.06 | 0.00 -0.01 0.00 | 0.00 0.00 | -1.38 -1.39", "O11 | -1.48 2.83 -2.76 | 0.00 0.00 -0.01 | 0.00 0.00 | -1.40 -1.40", "O12 | 1.36 2.51 -2.76 | 0.00 -0.01 0.01 | 0.00 0.00 | -1.38 -1.38", "O13 | -1.76 -2.44 -0.30 | -0.01 -0.01 -0.02 | 0.03 0.01 | -1.35 -1.34", "Zr1 | 2.29 -1.30 3.67 | -0.07 0.02 -0.07 | 0.09 -0.05 | 2.69 2.49", "O14 | 3.67 -2.33 4.88 | 0.01 0.00 -0.02 | 0.00 0.00 | -1.39 -1.40", "Hf1 | -0.01 -1.31 6.18 | 0.01 0.01 -0.02 | 0.00 0.00 | 2.77 2.77", "Zr2 | 4.88 1.38 3.63 | 0.00 0.01 0.01 | 0.00 0.00 | 2.73 2.72"]}, "curves_in_HSE06": {"columns": "x | Q in u½Å | the cell's energy in eV above its own minimum, of La_Zr–W_Hf(-2) | of La_Zr–W_Hf(-3). Brackets mark a point that the curve leaves out, as one charge's electrons are changing their state there or before it, and a dash one that wasn't obtained.", "points": ["-1.57 | -6.12 | 2.607 | –", "-1.18 | -4.59 | 1.416 | –", "-0.79 | -3.09 | 0.617 | –", "-0.39 | -1.53 | 0.144 | (1.027)", "0.00 | 0.00 | 0.000 | (0.747)", "0.25 | 0.97 | 0.057 | 0.471", "0.50 | 1.95 | 0.228 | 0.228", "0.75 | 2.92 | 0.518 | 0.062", "1.00 | 3.90 | 0.931 | 0.000", "1.38 | 5.39 | 1.831 | 0.172", "1.71 | 6.64 | 2.869 | 0.626", "2.03 | 7.90 | 4.201 | 1.423", "2.35 | 9.16 | 5.874 | 2.621"]}, "host_crystal": {"primitive_cell_Å": ["0.0000 5.0511 0.0000", "-0.0077 0.0000 5.0781", "5.2654 0.0000 -0.0080"], "supercell_matrix": [[-2, 1, -1], [1, -2, -1], [-1, -2, 1]], "nearest_image_Å": 12.5, "means_over_directions_in_r²SCAN": {"optical_permittivity": 4.88, "static_permittivity": 23.6, "mean_longitudinal_optical_phonon_meV": 83}, "masses_of_one_band_and_valley_in_HSE06": {"electron": {"density_of_states": 1.8, "harmonic_mean": 1.8}, "hole": {"density_of_states": 2.5, "harmonic_mean": 1.7}}}, "run_times": ["HSE06 relaxation and search for lower electronic states in our DFT code, 3 runs (144 atoms): 35 to 114 s each on one H100.", "HSE06 in our DFT code: both charges' relaxations, the points of both curves, and the searches for lower electronic states (144 atoms): 282 s on one H100.", "HSE06 relaxation of the perfect supercell, and band edges in the primitive cell, in our DFT code (144 atoms): 24 s on one H200.", "HSE06 electron–phonon couplings with the band edges in our DFT code (144 atoms): 188 s on one H100.", "DD-r²SCAN in our DFT code: both charges' relaxations, the points of both curves, and the searches for lower electronic states (144 atoms): 377 s on one H100.", "DD-r²SCAN relaxation of the perfect supercell, and band edges in the primitive cell, in our DFT code (144 atoms): 24 s on one H200.", "HISS in our DFT code: both charges' relaxations, the points of both curves, and the searches for lower electronic states (144 atoms): 418 s on one H100.", "HISS relaxation of the perfect supercell, and band edges in the primitive cell, in our DFT code (144 atoms): 34 s on one H200.", "r²SCAN in our DFT code: both charges' relaxations, the points of both curves, and the searches for lower electronic states (144 atoms): 1,255 s on 32 vCPUs (Intel Xeon 6975P-C).", "r²SCAN relaxation of the perfect supercell, and band edges in the primitive cell, in our DFT code (144 atoms): 17 s on 32 vCPUs (AMD EPYC)."]}